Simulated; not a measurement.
{"formula": "CsCuS4", "space_group": "P2_12_12_1", "property": "point defect", "of": {"defect": "S vacancy", "site": ["S", "4a", 0.1818, 0.9007, 0.0963]}, "method": {"name": "r²SCAN+rVV10 supercell at one k-point, searched from several starting structures in PBEsol, corrected for its size, and set against HSE06's band edges", "program": "VASP 6.6.1, with our DFT code for the band edges and the permittivity, and pydefect 0.10.1 for the correction", "known_error": "Seven anion vacancies' levels were 0.6 eV from measured ones on average; formation energies were 0.5 eV off for Schottky and Frenkel pairs, nearly all in halides, and a like calculation of neutral oxygen vacancies was 0.8 eV off."}, "notes": ["Charges from +2 to −2 were calculated, in a supercell of 48 atoms whose images lie 10.2 Å apart. There, at one mean-value k-point, away from Γ, VASP relaxed 16 defect structures with PBEsol, and then, with r²SCAN+rVV10, the best at each charge that the defect held. A relaxation stops, often at its first step in the second functional, once it is predicted to gain under 4 meV more in the first or 8 meV in the second, and that gain is counted. One that runs out of steps may have up to 50 meV left. The size correction (after Kumagai and Oba) uses a static permittivity of 5.4 to 8.6 by axis. Of three sites it is on the one that is lowest at a charge of 0, by 0.01 and 0.18 eV in PBEsol. Its other charges were started only there, and on another site its levels may differ. Of the four sites that S has, only three were calculated.", "The remaining notes are on the crystal's structure and ground state.", "r²SCAN+rVV10 puts Cu's and Ag's filled d levels too high, so such a compound's gap is typically 0.6 to 1.1 eV too narrow, and can close."], "caution": "Some of these results are doubtful; see the notes after them.", "values": {"host_band_gap_eV": 2.85, "stable_charges": [0, -1, -2], "further_charges_may_be_stable": true, "transition_levels": [{"charges": "0/-1", "above_valence_band_eV": 1.76, "below_conduction_band_eV": 1.08}, {"charges": "-1/-2", "above_valence_band_eV": 2.12, "below_conduction_band_eV": 0.72}], "formation_energy_with_fermi_level_at_valence_band_top_eV": {"0": 0.81, "-1": 2.57, "-2": 4.69}, "formation_energy_with_fermi_level_in_mid_gap_eV": 0.81, "growth_for_these_energies": {"favours_the_defect": "most", "chemical_potentials_from_elements_at_0_K_eV": {"S": -0.05}, "in_equilibrium_with": ["solid Cs₂S₅ from the Materials Project", "solid CuS₂ from the Materials Project", "solid CsCu₃S₃ from Alexandria"]}, "unpaired_electrons": {"0": 0, "-1": 1, "-2": 0}, "capture_of_a_carrier": {"charge_before": -1, "captures": "hole", "zero_phonon_line_eV": 1.76, "relaxation_energy_eV": 0.68, "mean_phonon_energy_meV": 17, "huang_rhys_factor": 41.2, "classical_barrier_to_nonradiative_capture_eV": 0.43, "emission_peak_if_radiative_eV": 1.08, "emission_width_at_300_K_eV": 0.45}}, "structure": {"cell": {"a": 5.208, "b": 8.713, "c": 13.472}, "sites": [["Cs", "4a", 0.1633, 0.0713, 0.3353], ["Cu", "4a", 0.0338, 0.1423, 0.0623], ["S", "4a", 0.0682, 0.568, 0.9239], ["S", "4a", 0.1212, 0.706, 0.5926], ["S", "4a", 0.1506, 0.3597, 0.8486], ["S", "4a", 0.1818, 0.9007, 0.0963]], "relaxed_in": "r²SCAN+rVV10", "starting_structure": "a measured one from the Crystallography Open Database"}, "ground_state": {"method": "r²SCAN+rVV10", "program": "our DFT code", "energy_above_hull_meV_per_atom": 5, "magnetic_order": "none"}, "notes_on_the_results": {"notes": ["Aligned by the mean electrostatic potential, HSE06's valence-band top lies 0.55 eV below r²SCAN+rVV10's, and its conduction-band bottom 0.31 eV above r²SCAN+rVV10's, whose gap is 1.99 eV with the supercell's settings. Unless it is said below, a deep level stays put while those edges move, so its depth changes by that edge's shift.", "It isn't clear whether one of its orbitals shifts with a band edge from r²SCAN to HSE06, which leaves its donor level (between 2.35 and 2.85 eV below the conduction-band bottom) unsettled.", "At a charge of 0, one S atom nearby moves 1.2 Å, to lie between two empty sites, and then has 1 S at 2.09 Å and 1 Cu at 2.41 Å. At a charge of −1, with one unpaired electron and 68% of the atoms' spin on three S, one S atom nearby moves 1.2 Å, to lie between two empty sites, and then has 1 S at 2.10 Å and 1 Cu at 2.41 Å. At a charge of +1, with one unpaired electron and 43% of the atoms' spin on three Cu and two S, one S atom nearby moves 1.2 Å, to lie between two empty sites, and then has 1 S at 2.06 Å and 1 Cu at 2.40 Å. At a charge of −2, one S atom nearby moves 1.2 Å, to lie between two empty sites, and then has 1 S at 2.18 Å and 1 Cu at 2.40 Å, while one other S atom moves 1.0 Å towards the site.", "These energies put the crystal 5 meV per atom above its competing phases of other formulas, which is within the functional's error, so it is taken as level with them, which narrows the chemical potentials' range or fixes them.", "At a charge of −1 the defect can capture a hole from the valence-band top, which frees 1.76 eV. The atoms then move, by 5.5 amu^½ Å in mass-weighted distance, and give 0.68 eV to phonons, so the emission peaks at 1.08 eV. Of that relaxation, 0.06 eV is the correction for the cell's size, mostly for the ions' polarisation beyond it. The motion and its forces are only those within the cell. By the forces that set off that motion, the phonons' mean energy is 17 meV, and so the Huang–Rhys factor is 41. That makes the band 0.25 eV wide at half its height in the cold, and 0.45 eV at 300 K. The two states' parabolas cross 0.43 eV up, which is the classical barrier to capture without light. Any error in HSE06's gap passes into these energies. Stiff modes rule the phonons' mean energy, so the Huang–Rhys factor is a lower bound. In our tests in GaN, this method's emission peaks were 0.15 to 0.9 eV too low.", "The energy at a charge of +1 turns on whether one of its orbitals shifts with a band edge from r²SCAN to HSE06, so neither that nor its levels are settled. Whether a charge more positive than 0 is stable isn't known, since that turns on an energy that this method can't give.", "These numbers aren't settled, and are only for information. With the Fermi level at the valence-band top, the formation energy came out at 1.17 eV at a charge of +2 and 0.31 eV at +1. Counted from the valence-band top, the runs put the level (+1/0) at 0.49 eV.", "With the Fermi level less than 0.50 eV below the conduction-band bottom its energy is below zero, so it would form until it had pushed the Fermi level back.", "By this method, the last electron at a charge of −1 and −2 is bound hardly more deeply, if at all, than one that traps itself in the perfect crystal, which gains 0.94 eV with its self-interaction avoided. So it may belong or pass to the host, and those charges may not be stable. Only the nearest neighbours are listed, so longer bonds may be left out. HSE06 often makes so wide a gap too narrow, by a few tenths of an eV or, in the widest, by over 2 eV, so levels may lie further from one edge or both than is given, and one just inside the true gap may be missed. The edges' error also passes into the formation energies of charged states, and of those with a shallow or localised carrier."]}, "run_times": {"this_property": ["Our DFT code, r²SCAN single point (24 atoms, 16 k-points): 16 s on 4 vCPUs (AMD EPYC).", "Our DFT code, r²SCAN single point (24 atoms, 60 k-points): 18 s on 16 vCPUs (AMD EPYC).", "Our DFT code, r²SCAN single point with band energies, 3 runs (24 atoms, 16 k-points): from 12 s (bands at 19 k-points) to 35 s (bands at 48 k-points) on 16 vCPUs (AMD EPYC), summing to 64 s.", "Our DFT code, HSE06 single point with band energies (24 atoms, 20 k-points, bands at 3 k-points): 5.0 min on 32 vCPUs (Intel Xeon).", "Our DFT code, r²SCAN single point with band energies (24 atoms, 54 k-points, bands at 4 k-points): 11 s on 16 vCPUs (AMD EPYC).", "Our DFT code, r²SCAN DFPT Γ-point phonons, permittivity and Born charges with their ground state (24 atoms, 30 k-points, further k-points of its own for the field's response): 2.4 min on 16 vCPUs (AMD EPYC).", "pydefect, finite-size charge corrections, 16 runs: 2 s each on 4 vCPUs, summing to 32 s.", "Its runs, timed or not, include those on the perfect crystal, and any on an element, but not those behind its hull of competing phases."]}}